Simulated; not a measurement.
{"material": "amorphous B₄₀Mo₃₇W₁₃N₁₀", "nominal_atomic_percent": {"B": 40.0, "Mo": 37.0, "N": 10.0, "W": 13.0}, "how_its_cells_were_made": "The learned potential PET-MAD-S 1.6 cooled 6 melts of about 100 atoms (starting temperature 3700 to 4400 K) at 100 to 120 K/ps, with its pressure corrected to DFT's, to 45% of their starting temperature, and then to 300 K in a few ps. VASP, in r²SCAN at one k-point, without spin, then relaxed each glass's atoms and volume at 0 K. Springs keep nitrogen atoms from pairing while a cell is hot, so a real melt might lose that nitrogen as gas. So fast a quench leaves more disorder than a real glass has, and the composition may really crystallise or unmix.", "cell": "Number 4 of 6. One cell's values scatter about the glass's.", "atoms_in_the_cell": {"B": 40, "Mo": 37, "N": 10, "W": 13}, "structure": {"method": "A learned potential's quench, relaxed in r²SCAN by VASP.", "cubic_cell_side_angstrom": 10.397, "positions_angstrom": {"B": [[3.82, 2.59, 7.3], [7.24, 8.44, 2.41], [3.69, 1.7, 5.79], [5.8, 8.88, 3.32], [3.8, 0.56, 0.53], [4.62, 6.25, 5.44], [5.13, 1.6, 6.76], [2.51, 0.67, 1.64], [2.06, 0.19, 3.19], [2.35, 1.11, 7.81], [9.56, 4.0, 2.68], [7.7, 8.39, 6.76], [8.59, 2.48, 3.53], [0.46, 6.31, 9.48], [0.68, 3.96, 1.64], [2.36, 8.92, 3.9], [7.4, 9.97, 5.82], [5.4, 3.16, 3.36], [9.11, 6.9, 9.2], [2.78, 9.82, 7.82], [6.15, 9.41, 1.44], [1.74, 2.12, 9.07], [0.8, 6.98, 1.98], [10.29, 9.8, 6.24], [1.2, 7.67, 3.59], [7.56, 6.43, 2.41], [4.56, 3.53, 10.2], [6.7, 5.56, 1.13], [8.93, 7.57, 7.54], [6.74, 4.24, 5.96], [2.29, 4.11, 4.4], [2.3, 4.11, 2.59], [6.6, 9.87, 10.06], [10.16, 10.2, 9.78], [6.71, 1.72, 7.35], [9.31, 0.99, 3.05], [8.0, 6.59, 4.07], [8.09, 0.58, 7.25], [9.17, 2.76, 9.2], [5.44, 1.4, 3.45]], "Mo": [[0.66, 5.49, 3.57], [4.49, 1.6, 9.15], [7.31, 0.01, 3.64], [3.28, 2.16, 3.63], [0.18, 9.72, 4.03], [5.83, 3.7, 8.01], [2.02, 5.68, 0.74], [4.98, 5.77, 9.98], [9.41, 2.47, 0.97], [4.54, 8.98, 10.21], [9.47, 5.61, 1.1], [4.34, 10.14, 2.5], [9.48, 7.48, 5.36], [6.04, 9.9, 7.62], [1.77, 2.85, 6.28], [9.23, 1.12, 5.39], [5.48, 1.88, 1.24], [7.4, 3.79, 2.16], [4.49, 4.41, 1.86], [8.84, 4.47, 4.84], [3.21, 6.22, 3.63], [6.18, 5.33, 4.06], [2.37, 8.52, 1.65], [2.71, 7.41, 9.08], [7.47, 7.54, 0.35], [5.19, 7.26, 2.02], [3.07, 4.2, 8.56], [6.34, 7.88, 5.17], [0.1, 8.18, 0.17], [4.31, 3.95, 5.53], [8.28, 10.22, 1.13], [1.99, 0.0, 9.81], [7.46, 1.55, 9.41], [2.37, 5.66, 6.22], [7.23, 6.04, 6.85], [4.98, 10.38, 5.13], [8.46, 9.26, 8.82]], "N": [[3.67, 7.19, 0.6], [6.45, 8.63, 9.23], [4.04, 9.06, 8.16], [10.15, 2.95, 5.64], [7.42, 1.92, 1.05], [6.33, 5.65, 8.51], [1.27, 4.4, 7.56], [3.28, 9.14, 4.99], [2.05, 7.4, 7.03], [0.06, 5.75, 5.54]], "W": [[0.4, 0.27, 1.58], [9.94, 5.62, 7.51], [2.43, 2.69, 0.71], [3.96, 8.07, 6.43], [6.75, 2.4, 4.91], [0.48, 3.99, 9.49], [2.0, 0.17, 5.77], [0.68, 8.61, 7.85], [7.97, 4.73, 9.46], [8.5, 3.14, 7.15], [10.3, 1.03, 8.0], [0.56, 2.56, 3.73], [9.33, 7.91, 2.64]]}}, "density": {"method": "The volume that VASP's r²SCAN gave after the learned potential's quench.", "known_error": "Against 31 measured amorphous metals it was 3% high on average, and its root-mean-square error in a change was 9%.", "g_per_cm3": 9.62}, "resistivity": {"method": "Calculated by the Kubo–Greenwood formula, in r²SCAN without spin, by our plane-wave PAW DFT code, at 500 eV on a shifted 3×3×3 mesh. The formula's delta function is broadened to a half-width of 0.1 eV at 1/e of its height. The conductivity is averaged over the axes. The structure is VASP's relaxed one, with no thermal motion, so the temperature enters only by the Fermi function. Spin–orbit coupling, localisation beyond the cell, and a real sample's impurities, voids and surfaces are left out.", "known_error": "It narrowly missed our bar on 93 measured amorphous metals with under 40% of Mn, Fe and Co. It was about 10% low on average, and the root-mean-square error of the logarithm was 26% (32% among films), against 53% for one constant. By a split made afterwards, the 71 that are based on transition metals give 21% against 28%, with 83% of clearly different pairs in the right order, where our bar is 85%. All ten that measure over 300 µΩ cm came out at 0.4 to 0.7 of that. Only one of the 93 held nitrogen, and none was a boride or phosphide of an early transition metal.", "at_300_k_microohm_cm": 170.0, "at_other_broadenings_microohm_cm": {"0.05 eV": 186.0, "0.2 eV": 169.0, "0.4 eV": 162.0}, "notes_on_the_results": {"cautions": ["Among the checked alloys that were calculated at 100 to 200 µΩ cm, one constant did as well as this method (22%), so a small difference from another such alloy may not be real."]}}, "density_of_states": {"method": "Our sums over the same levels, in r²SCAN without spin, by our plane-wave PAW DFT code, each broadened by exp(−x²/s²) with s = 0.15 eV, and counting both spins.", "known_error": "It wasn't checked against measurements. A measured Sommerfeld coefficient is larger than the bare one, by the electrons' coupling to vibrations and spins.", "at_the_fermi_level_per_ev_and_atom": 0.4}, "run_times": ["r²SCAN ground state and Kubo–Greenwood sums in our DFT code (100 atoms): 94 s on 16 vCPUs (AMD EPYC)."]}